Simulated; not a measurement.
{"formula": "CsTl2(CO3)2", "space_group": "P-1", "property": "Bader charges", "method": {"name": "r²SCAN, with Bader's analysis of the density", "program": "our DFT code", "known_error": "In our tests on over 100 crystals, our DFT code's and VASP's mean charges of an element differed by 0.01 e in the median, and by about 0.3 e at most, in perchlorates, where our DFT code's match a calculation with all the electrons."}, "notes": ["Sites are numbered by element in the order of the structure's list, and are given only where an element's atoms differ by 0.05 e or more.", "A Bader charge is not an oxidation state: in a salt it's usually smaller, and in an alloy it also counts how the atoms share the space.", "Our own script averages the atoms' charges, and gives any maximum of the density on a bond between two like atoms of a non-metal or metalloid to those atoms.", "Electrons between the atoms, as in an electride, count as an atom's unless the density has a maximum there.", "The values leave out spin–orbit coupling."], "structure": {"cell": {"a": 4.917, "b": 5.816, "c": 7.981, "alpha": 94.74, "beta": 104.88, "gamma": 113.14}, "sites": [["Cs", "1a", 0, 0, 0], ["Tl", "2i", 0.3549, 0.178, 0.5577], ["C", "2i", 0.0905, 0.5713, 0.7122], ["O", "2i", 0.1056, 0.3594, 0.7303], ["O", "2i", 0.1878, 0.431, 0.3396], ["O", "2i", 0.3275, 0.7828, 0.7455]], "relaxed_in": "r²SCAN", "starting_structure": "a calculated one from the Alexandria database"}, "values": {"mean_charges_e": {"Cs": 0.91, "Tl": 0.95, "C": 2.33, "O": -1.25}, "charges_of_unlike_sites_e": {"O1": -1.27, "O2": -1.2, "O3": -1.27}, "mean_basin_volumes_Å3": {"Cs": 36.6, "Tl": 24.1, "C": 3.3, "O": 16.0}}, "ground_state": {"method": "r²SCAN", "program": "our DFT code", "energy_above_hull_meV_per_atom": 50, "magnetic_order": "none"}, "notes_on_the_results": {"notes": ["The basins leave out 6% of the cell, where the density is under 0.001 electrons per bohr³.", "The remaining notes are on the crystal's structure and ground state.", "The ground state's Fermi level lies about 1.2 eV below a gap of about 2.3 eV, with 1 hole between them for every 11 atoms."]}, "run_times": {"this_property": ["Our DFT code, r²SCAN single point with Bader charges (11 atoms, 462 k-points): 24 s on 16 vCPUs (Intel Xeon)."]}}